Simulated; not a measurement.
{"formula": "Rb3Tl3PbO8", "space_group": "R-3m", "property": "relaxed structure and formation energy", "method": {"name": "r²SCAN", "program": "dft", "known_error": "On oxides and halides in our tests, it missed measured formation enthalpies by 0.07 eV per atom and volumes by 1% on average. Its competing phases and elements may have used any of our builds. Put on one zero, their energies agreed within 0.13 meV per atom in nine of ten, but about one magnetic run in fifty ended in another state."}, "notes": ["A learned potential took the relaxation's first steps, and DFT finished it. No distortion of lower symmetry was looked for, except any that an order of spins or orbitals brings, so the crystal may be unstable against one.", "The values with spin–orbit coupling rest on a further run, with no atom moved. All the others leave it out. In our tests on four compounds of Pb, formation energies lay 0.12 eV per atom below measured enthalpies on average without the coupling, and 0.03 below with it.", "The hull is built from a list of measured and predicted phases of these elements, in the same method. Most of those were relaxed by a learned potential and then loosely by DFT, which in a few left the potential's cell as it was.", "Without spin–orbit coupling, which lowers free atoms of Tl, Pb, Bi and Po, the cohesive energy is too high.", "A label such as O1 counts that element's sites, in the structure's order.", "The formation energy is relative to bcc Rb, hcp Tl, fcc Pb and O₂ molecules.", "Our list of phases has no other structure of this formula, so none was compared.", "The gap in r²SCAN is typically 20 to 30% too narrow, by our tests."], "structure": {"cell": {"a": 6.847, "c": 19.681}, "sites": [["Rb", "9d", 0.5, 0, 0.5], ["Tl", "9e", 0.5, 0, 0], ["Pb", "3a", 0, 0, 0], ["O", "6c", 0, 0, 0.2743], ["O", "18h", 0.1593, 0.8407, 0.0587]], "relaxed_in": "r²SCAN", "before_relaxation": {"source": "a guess, made by putting other elements into another crystal's structure, and relaxing or resizing it with learned potentials", "space_group": "R-3m", "cell": {"a": 6.849, "c": 19.762}, "sites": [["Rb", "9d", 0.5, 0, 0.5], ["Tl", "9e", 0.5, 0, 0], ["Pb", "3a", 0, 0, 0], ["O", "6c", 0, 0, 0.2744], ["O", "18h", 0.1589, 0.8411, 0.0588]]}}, "values": {"formation_energy_eV_per_atom": -1.123, "energy_above_hull_meV_per_atom": 1, "cohesive_energy_eV_per_atom": 3.39, "band_gap_eV": 1.33, "gap_is_direct": false, "least_direct_gap_eV": 1.45, "density_g_per_cm3": 7.51, "volume_Å3_per_atom": 17.76, "magnetic_order": "none", "formation_energy_with_spin_orbit_eV_per_atom": -1.087, "band_gap_with_spin_orbit_eV": 1.32, "least_direct_gap_with_spin_orbit_eV": 1.4, "dimensions_of_bonding": 3, "is_polar": false, "nearest_neighbours_Å": {"Pb–O": 2.21, "Tl–O": 2.29, "Rb–O": 2.87}, "neighbours": {"Rb": "6 O (4 at 2.87 and 2 at 2.90 Å)", "Tl": "6 O (2 at 2.29 and 4 at 2.33 Å) [TlO₆ octahedron, angles 80 to 100°]", "Pb": "6 O at 2.21 Å [PbO₆ octahedron, angles 85 to 95°]", "O1": "3 Tl at 2.29 Å and 3 Rb at 2.90 Å", "O2": "1 Pb at 2.21 Å, 2 Tl at 2.33 Å and 2 Rb at 2.87 Å"}, "shortest_distances_of_other_pairs_Å": {"Rb–Rb": 3.42, "Tl–Tl": 3.42, "Tl–Pb": 3.42, "Rb–Tl": 3.83, "Rb–Pb": 3.83}, "lowest_mixture_of_other_formulas": [{"formula": "Rb2Tl2PbO6", "space_group": "C2/m", "share_of_atoms": 0.733, "formation_energy_eV_per_atom": -1.125, "structure_is_from": "Alexandria"}, {"formula": "RbTlO2", "space_group": "R-3m", "share_of_atoms": 0.267, "formation_energy_eV_per_atom": -1.12, "structure_is_from": "the Materials Project"}], "energy_above_that_mixture_meV_per_atom": 1}, "notes_on_the_results": {"notes": ["Through its 6 O, Tl shares edges with 4 Tl and 2 Pb. Through its 6 O, Pb shares edges with 6 Tl. That count leaves out Rb.", "The relaxed crystal is itself among the listed phases, one built by analogy with a form of K₃Tl₃PbO₈.", "No moments survive from a start with parallel spins.", "The band gap is indirect, from the zone-boundary point k = (0, 0, 1.5) to Γ. The least direct gap lies at Γ. Here k is in the reciprocal axes of the conventional cell."]}, "run_times": {"relaxation_and_ground_state": ["The learned potential PET-MAD, first guess at the structure, which DFT may not use (15 atoms): 12 s on 4 vCPUs (Intel Xeon).", "r²SCAN single point, 3 runs (15 atoms): from 4 s (25 k-points) to 8 s (196 k-points) on 4 vCPUs (AMD EPYC), summing to 20 s.", "r²SCAN relaxation (15 atoms, 50 k-points, 5 steps): 8 s on 4 vCPUs (AMD EPYC).", "r²SCAN single point with band energies, 2 runs (15 atoms, 50 k-points): 5 s (bands at 6 k-points) and 7 s (bands at 32 k-points) on 4 vCPUs (AMD EPYC).", "r²SCAN+SOC single point with band energies (15 atoms, 25 k-points, bands at 9 k-points): 7 s on 16 vCPUs (Intel Xeon).", "Together these used 5.3 vCPU-minutes."]}}